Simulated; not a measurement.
{"formula": "Bi3InSn2Se8", "space_group": "C2/m", "property": "electric field gradients and quadrupole couplings", "method": {"name": "r²SCAN+rVV10", "program": "dft", "known_error": "In our tests on 74 crystals, 83 quadrupole couplings of various elements lay typically 10% from the measured ones, and within 25% four times in five, though small ones can be far off."}, "notes": ["The gradients are for atoms at rest. Vzz is the tensor's principal value of largest size. A coupling is the size of eQVzz/h, for the isotope's tabulated quadrupole moment Q (Stone, IAEA, INDC(NDS)-0833, 2021, and for Bi arXiv:2503.19488). A site's number counts its element's sites in the structure's order. The gradients are calculated with harder PAW data than usual, which can change the gradients at elements other than Bi by about a tenth.", "Spin–orbit coupling is left out, which can move the gradients at and beside Bi, In and Sn. In our tests it moved some heavy elements' by next to nothing, and Bi's in Bi₂Se₃ by over half.", "The remaining notes are on the crystal's structure and ground state.", "Without spin–orbit coupling, the gap in r²SCAN+rVV10 of a compound of Pb, Bi or Po can be far wider than the real one, as it is in PbTe and Bi₂Te₃.", "With spin–orbit coupling a gap in r²SCAN+rVV10 is usually too narrow, so it needn't be nearer the real one than the gap without."], "caution": "Some of these results are doubtful; see the notes after them.", "structure": {"cell": {"a": 13.636, "b": 4.123, "c": 15.429, "beta": 114.09}, "sites": [["Bi", "2a", 0, 0, 0], ["Bi", "4i", 0.3495, 0, 0.1396], ["In", "2d", 0, 0.5, 0.5], ["Sn", "4i", 0.2819, 0, 0.6428], ["Se", "4i", 0.0028, 0, 0.1918], ["Se", "4i", 0.1184, 0, 0.4648], ["Se", "4i", 0.3354, 0, 0.9365], ["Se", "4i", 0.3397, 0, 0.3209]], "relaxed_in": "r²SCAN+rVV10", "starting_structure": "a calculated one from the Open Quantum Materials Database"}, "values": {"sites": {"Bi1": {"Vzz_1e21_V_per_m2": -5.92, "asymmetry": 0.44, "Vzz_axis": "at 78° to its shortest bond (to Se)", "isotope": "209Bi", "quadrupole_coupling_size_MHz": 60.4, "highest_NQR_line_MHz": 9.9}, "Bi2": {"Vzz_1e21_V_per_m2": 9.09, "asymmetry": 0.39, "Vzz_axis": "along c (towards a neighbouring Se)", "isotope": "209Bi", "quadrupole_coupling_size_MHz": 92.8, "highest_NQR_line_MHz": 15.3}, "In": {"Vzz_1e21_V_per_m2": 3.1, "asymmetry": 0.4, "isotope": "115In", "quadrupole_coupling_size_MHz": 57.8, "highest_NQR_line_MHz": 9.51}, "Sn": {"Vzz_1e21_V_per_m2": -15.2, "asymmetry": 0.01}, "Se1": {"Vzz_1e21_V_per_m2": -10.9, "asymmetry": 0.52}, "Se2": {"Vzz_1e21_V_per_m2": -6.31, "asymmetry": 0.04}, "Se3": {"Vzz_1e21_V_per_m2": -12.6, "asymmetry": 0.31}, "Se4": {"Vzz_1e21_V_per_m2": 8.7, "asymmetry": 0.83}}}, "ground_state": {"method": "r²SCAN+rVV10", "program": "dft", "energy_above_hull_meV_per_atom": 8, "magnetic_order": "none"}, "notes_on_the_results": {"notes": ["By Löwdin's projections, Bi1's p orbital along the axis of Vzz holds 0.80 electrons, and the two across it 0.76 each on average; Bi2's p orbital along the axis of Vzz holds 0.77 electrons, and the two across it 0.78 each on average. These counts move charge from anions to cations, so they compare only between sites with like neighbours, and to about 0.03 electron. In our tests an imbalance of under 0.2 electron followed the gradient poorly.", "Where the asymmetry is near 1, Vzz's sign and axis say little."]}, "run_times": {"this_property": ["r²SCAN+rVV10 single point with electric field gradients (14 atoms, 135 k-points, 800 eV cutoff): 41 s on 16 vCPUs (AMD EPYC).", "r²SCAN+rVV10 single point (14 atoms, 135 k-points): 19 s on 16 vCPUs (AMD EPYC).", "Together these used 16 vCPU-minutes."]}}